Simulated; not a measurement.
{"formula": "Nb2InC", "space_group": "R-3m", "property": "electric field gradients and quadrupole couplings", "method": {"name": "r²SCAN", "program": "dft", "known_error": "In our tests on 74 crystals, 83 quadrupole couplings of various elements lay typically 10% from the measured ones, and within 25% four times in five, though small ones can be far off."}, "notes": ["The gradients are for atoms at rest. Vzz is the tensor's principal value of largest size. A coupling is the size of eQVzz/h, for the isotope's tabulated quadrupole moment Q (Stone, IAEA, INDC(NDS)-0833, 2021).", "Spin–orbit coupling is left out, which can move the gradients at and beside In. In our tests it moved some heavy elements' by next to nothing, and Bi's in Bi₂Se₃ by over half."], "caution": "Some of these results are doubtful; see the notes after them.", "structure": {"cell": {"a": 3.189, "c": 21.741}, "sites": [["Nb", "6c", 0, 0, 0.2208], ["In", "3a", 0, 0, 0], ["C", "3b", 0, 0, 0.5]], "relaxed_in": "r²SCAN", "starting_structure": "a calculated one from the Alexandria database"}, "values": {"sites": {"Nb": {"Vzz_1e21_V_per_m2": 2.88, "asymmetry": 0.0, "isotope": "93Nb", "quadrupole_coupling_size_MHz": 22.3, "highest_NQR_line_MHz": 3.72}, "In": {"Vzz_1e21_V_per_m2": -23.7, "asymmetry": 0.0, "Vzz_axis": "along c", "isotope": "115In", "quadrupole_coupling_size_MHz": 442, "highest_NQR_line_MHz": 73.7}, "C": {"Vzz_1e21_V_per_m2": 0.18, "asymmetry": 0.0}}}, "ground_state": {"method": "r²SCAN", "program": "dft", "energy_above_hull_meV_per_atom": 56, "magnetic_order": "none"}, "notes_on_the_results": {"notes": ["By Löwdin's projections, In's p orbital along the axis of Vzz holds 1.00 electrons, and the two across it 0.63 each on average. These counts move charge from anions to cations, so they compare only between sites with like neighbours, and to about 0.03 electron. In our tests such counts followed large changes of a gradient, but not always those of about 10%.", "At Nb and C, a coarser mesh of k-points may change the gradient by up to a quarter, or by 0.04 × 10²¹ V/m² where it is small.", "The remaining notes are on the crystal's structure and ground state.", "The crystal lies 56 meV per atom above another structure of this formula, one from the Materials Project in space group P6_3/mmc."]}, "run_times": {"this_property": ["r²SCAN single point with electric field gradients, 2 runs (4 atoms): 6 s (8,000 k-points) and 17 s (17,150 k-points) on 16 vCPUs.", "r²SCAN single point (4 atoms, 3,888 k-points): 24 s on 4 vCPUs (Intel Xeon).", "Together these used 7.7 vCPU-minutes."]}}